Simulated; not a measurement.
{"formula": "Tl2MoBr6", "space_group": "I4/m", "property": "magnetic ground state among collinear orders", "method": {"name": "r²SCAN+U+rVV10 (U = 2.7 eV on Mo)", "program": "dft", "known_error": "On oxides and halides with a U in our tests, it told rightly whether a magnet has a net moment or is an antiferromagnet in 158 of 184, missed measured ordered moments by 0.3 μB on average, and gave an order to 10 of 11 that really have none. Its competing phases and elements may have used any of our builds. Put on one zero, their energies agreed within 0.13 meV per atom in nine of ten, but about one magnetic run in fifty ended in another state."}, "notes": ["The moments are spins alone, and a site's is that within a sphere whose radius is about 0.4 of its atom's shortest bond. That holds only a third to three quarters of a 4d or 5d ion's spin.", "A label such as Br2 counts that element's sites, in the structure's order.", "The values with spin–orbit coupling rest on a further run, with no atom moved and the spins started along c. All the others leave it out.", "With a U, an order of the d orbitals can distort a crystal far more than it really does."], "caution": "Some of these results are doubtful; see the notes after them.", "structure": {"cell": {"a": 6.995, "c": 11.126}, "sites": [["Tl", "4d", 0, 0.5, 0.25], ["Mo", "2a", 0, 0, 0], ["Br", "4e", 0, 0, 0.2339], ["Br", "8h", 0.1993, 0.3019, 0]], "relaxed_in": "r²SCAN+U+rVV10 (U = 2.7 eV on Mo)", "starting_structure": "a calculated one, made by putting other elements into a structure from the Materials Project or the Crystallography Open Database and relaxing it with the learned potential PET-OMat"}, "values": {"magnetic_order": "antiferromagnetic", "kind_of_order_is_decided_in_this_method": true, "net_moment_μB_per_formula_unit": 0.0, "site_moments_μB": {"Mo": [1.61, -1.61], "Br2": [0.03, -0.03]}, "with_spin_orbit": {"sizes_of_spin_moments_μB": {"Mo": 1.6}}, "without_it_on_the_same_k_points": {"sizes_of_spin_moments_μB": {"Mo": 1.61}}, "list_of_orders_from_another_structure_or_filling": [{"order": "the ground state's order (spins opposed in half of the Mo–Mo pairs at 7.14 Å and half at 7.23 Å)", "energy_meV_per_magnetic_atom": -0.9}, {"order": "spins opposed in none of the Mo–Mo pairs at 7.14 Å and all at 7.23 Å", "energy_meV_per_magnetic_atom": -0.3}, {"order": "spins opposed in all of the Mo–Mo pairs at 7.14 Å and all at 7.23 Å", "energy_meV_per_magnetic_atom": -0.3}, {"order": "parallel spins", "energy_meV_per_magnetic_atom": 0}]}, "ground_state": {"method": "r²SCAN+U+rVV10", "program": "dft", "energy_above_hull_meV_per_atom": 19}, "notes_on_the_results": {"notes": ["By their coarse meshes of k-points, the list's energies can be several meV off.", "The runs in the list of orders had another structure, spin state or filling of the orbitals than the ground state, so their energies don't measure the coupling of its spins.", "The crystal's relaxation began in space group Fm-3m with 9 atoms in the primitive cell, and didn't keep that symmetry.", "Spins are parallel out to 6.99 Å, and opposed in all of the Mo–Mo pairs at 7.44 Å and in none at 9.89 Å. The spins form alternating (001) layers, 5.6 Å apart. In the usual cubic axes of the undistorted crystal, they are (100) layers. With its spins parallel, the net moment is 2.00 μB per formula unit, which counts the spin outside the spheres too.", "This is the lowest state found from six collinear starts. The list's distances and energies, per Mo, are from rougher runs with fewer k-points, on the structure to which parallel spins first relaxed. With the two compared states relaxed and with the full k-points, this state lies 1.1 meV per Mo below parallel spins. The list leaves out further states, from +1.5 up.", "Parallel spins gain 66 meV per Mo by a distortion that changes the crystal's symmetry, to which an opposed order led, and the comparison allows for that.", "The electrons with a U may settle in several states, and this is the lowest that a search found in this cell. The orbitals with a U have less symmetry than the starting structure, and the atoms were free to follow. A run that starts from free atoms' orbitals, with high parallel spins, ends instead in a metal. That lies 16 meV per atom above the lowest state that a search of the orbitals finds, with both on a starting guess that a learned potential had relaxed and DFT hadn't.", "The gap in r²SCAN+U+rVV10 may be too narrow, but a U on Mo or W can also open a gap in a crystal that is really a metal."]}}